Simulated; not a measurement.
{"formula": "Cu3AgIn", "space_group": "C2/m", "property": "Bader charges", "method": {"name": "r²SCAN, with Bader's analysis of the density", "program": "our DFT code", "known_error": "In our tests on over 100 crystals, our DFT code's and VASP's mean charges of an element differed by 0.01 e in the median, and by about 0.3 e at most, in perchlorates, where our DFT code's match a calculation with all the electrons."}, "notes": ["A Bader charge is not an oxidation state: in a salt it's usually smaller, and in an alloy it also counts how the atoms share the space.", "Our own script averages the atoms' charges, and gives any maximum of the density on a bond between two like atoms of a non-metal or metalloid to those atoms.", "Electrons between the atoms, as in an electride, count as an atom's unless the density has a maximum there."], "structure": {"cell": {"a": 12.607, "b": 4.984, "c": 4.853, "beta": 103.68}, "sites": [["Cu", "2a", 0, 0, 0], ["Cu", "2c", 0, 0, 0.5], ["Cu", "8j", 0.1497, 0.2523, 0.3405], ["Ag", "4i", 0.439, 0, 0.2158], ["In", "4i", 0.1949, 0, 0.8618]], "relaxed_in": "r²SCAN", "starting_structure": "a calculated one from the Alexandria database"}, "values": {"mean_charges_e": {"Cu": -0.09, "Ag": -0.05, "In": 0.32}, "mean_basin_volumes_Å3": {"Cu": 13.0, "Ag": 17.3, "In": 17.6}}, "ground_state": {"method": "r²SCAN", "program": "our DFT code", "energy_above_hull_meV_per_atom": 71, "magnetic_order": "none"}, "notes_on_the_results": {"notes": ["The remaining notes are on the crystal's structure and ground state.", "The crystal's relaxation began in space group P-1 with 10 atoms in the primitive cell, and ended within 0.03 Å of the higher symmetry of space group C2/m."]}, "run_times": {"this_property": ["Our DFT code, r²SCAN single point with Bader charges (10 atoms, 630 k-points): 20 s on 16 vCPUs (AMD EPYC)."]}}